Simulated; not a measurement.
{"series": "H on Ge's site in different crystals", "what_changes": "the host, in order of its band gap", "about": "These values are gathered from the members' own records, and the series may have further members that aren't given here. A pair of members is compared in the methods that have both. The methods disagree on it if two put it in opposite orders, each by more than any stated margin, and it's otherwise too close to tell if one is within that margin. Signs are counted likewise. A percentage is null where the mean size is within the margin. Agreement between methods doesn't show that they're right.", "quantities": [{"quantity": "the acceptor level, at which it turns negative, in eV above the valence-band top", "methods_and_checks": ["Each member is one guest atom in a supercell at one k-point, corrected for the cell's size, and usually by a larger cell in r²SCAN, which in narrow gaps has four. With VASP its structures were searched for in PBEsol and relaxed in r²SCAN, with rVV10 where that is named. The hybrids HSE06 and DD-RSH-CAM, in our DFT code, start mainly from those and from each other's, and r²SCAN's levels are set against HSE06's band edges, so the three aren't independent. Spin–orbit coupling is left out. Where an element has several sites, members may be on different ones. A value that isn't settled is left out, and the members' own records have further doubts. On 104 measured levels r²SCAN was 14% of the gap off on average, which passed our mark. It missed on 3d metals on a site and in Ge. On 105 measured levels HSE06 was 13% of the gap off on average, which passed our mark. It missed on 3d metals on a site, on interstitials and in Ge. On 98 measured levels DD-RSH-CAM was 16% of the gap off on average, which passed our mark. It missed on 3d metals on a site, on interstitials, in Ge, on single acceptors, on interstitial hydrogen and on 3d metals. The tests of the method as it's run here weren't blind: the calculation, and our rules for which values count, were refined after results on those cases had been seen, though nothing was fitted to them. In earlier blind tests against measurement, all three passed our mark on hydrogen and missed it on single donors, and r²SCAN passed it on 3d metals and missed it on single acceptors. A level in the gap is never negative, so the tally of signs says nothing here."], "members": [{"member": "Ge (Fd-3m)", "note": "A spread carrier makes it less sure in HSE06 and DD-RSH-CAM. It isn't settled in r²SCAN.", "HSE06": 0.15, "DD-RSH-CAM": 0.03}, {"member": "GeSi3 (P-4m2)", "r²SCAN": 0.74, "HSE06": 0.63, "DD-RSH-CAM": 0.56}, {"member": "GeSi (F-43m)", "r²SCAN": 0.46, "HSE06": 0.39, "DD-RSH-CAM": 0.29}], "agreement": {"margin": 0.05, "all methods": {"on_each_member's_sign": {"agree": 2, "disagree": 0, "too_close_to_tell": 1}, "on_each_pair's_order": {"agree": 3, "disagree": 0}}, "DD-RSH-CAM against HSE06": {"on_each_member's_sign": {"agree": 2, "disagree": 0, "too_close_to_tell": 1}, "on_each_pair's_order": {"agree": 3, "disagree": 0}, "mean_difference": -0.0967, "mean_absolute_difference_as_percent_of_the_mean_size": 24.8, "mean_absolute_difference_in_changes_between_members_as_percent_of_their_mean_size": 10.4}, "r²SCAN against HSE06": {"on_each_member's_sign": {"agree": 2, "disagree": 0}, "on_each_pair's_order": {"agree": 1, "disagree": 0}, "mean_difference": 0.09, "mean_absolute_difference_as_percent_of_the_mean_size": 17.6, "mean_absolute_difference_in_changes_between_members_as_percent_of_their_mean_size": 16.7}}}, {"quantity": "formation energy from the elements at 0 K, with the Fermi level in mid-gap, in eV", "methods_and_checks": ["The guest comes from its element at 0 K, and any atom that it replaces returns to its own, so no compound limits their chemical potentials. The Fermi level is in the middle of HSE06's gap, and each method has its own lowest charge there. The elements have r²SCAN's structures and magnetic orders in each method, but for weak moments and moves worth under 0.05 eV, and any change that r²SCAN found in a larger supercell is added in each. Unless it's noted otherwise, the r²SCAN and rev-vdW-DF2 values are VASP's, shifted by our DFT code's difference from it on single points in r²SCAN. The HSE06 value comes from the same code and supercells as its levels, with no dispersion forces. The rev-vdW-DF2 value comes from single points in VASP on r²SCAN's structures and spins, at each charge within 0.5 eV of the lowest in r²SCAN. HSE06's and rev-vdW-DF2's formation energies haven't been checked against measurements."], "members": [{"member": "Ge (Fd-3m)", "HSE06": 2.64}, {"member": "GeSi3 (P-4m2)", "note": "The charge in mid-gap is 0 in r²SCAN, 0 in HSE06, −1 in rev-vdW-DF2.", "r²SCAN": 3.21, "HSE06": 3.38, "rev-vdW-DF2": 2.84}, {"member": "GeSi (F-43m)", "r²SCAN": 3.25, "HSE06": 3.38, "rev-vdW-DF2": 2.49}], "agreement": {"margin": 0.1, "all methods": {"on_each_member's_sign": {"agree": 2, "disagree": 0}, "on_each_pair's_order": {"agree": 0, "disagree": 0, "too_close_to_tell": 1}}, "r²SCAN against HSE06": {"on_each_member's_sign": {"agree": 2, "disagree": 0}, "on_each_pair's_order": {"agree": 0, "disagree": 0, "too_close_to_tell": 1}, "mean_difference": -0.15, "mean_absolute_difference_as_percent_of_the_mean_size": 4.4, "mean_absolute_difference_in_changes_between_members_as_percent_of_their_mean_size": null}, "rev-vdW-DF2 against HSE06": {"on_each_member's_sign": {"agree": 2, "disagree": 0}, "on_each_pair's_order": {"agree": 0, "disagree": 0, "too_close_to_tell": 1}, "mean_difference": -0.715, "mean_absolute_difference_as_percent_of_the_mean_size": 21.2, "mean_absolute_difference_in_changes_between_members_as_percent_of_their_mean_size": null}}}]}